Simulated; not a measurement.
{"material": "amorphous Sc₀.₅Si₀.₅O₁.₀₇N₀.₄₆ on AlGaAs₂", "family": "amorphous insulators on silicon, germanium and other cubic channels", "design": {"channel": "AlGaAs2", "host": "Sc", "guest": "Si", "share": 0.5, "nitrogen": 0.3}, "what": "one periodic stack of amorphous Sc₀.₅Si₀.₅O₁.₀₇N₀.₄₆ and AlGaAs₂(001), with two interfaces", "formula": "Al24Ga24Sc29As40N29O70Si29", "method": "A stack is periodic, with two abrupt interfaces on AlGaAs₂(001), and has no native oxide, interlayer, hydrogen or fixed charge. Both of the channel's faces end in Al and Ga. The insulator has just enough extra anions to take the electrons of the faces' cut bonds. The channel is an unstrained, ordered cell of eight atoms, and not a random alloy. The insulator was melted and quenched between the faces by the learned potential PET-MAD, with every mass set to 25 u, under restraints that keep the channel whole, its back bonds free of anions, the anions apart and the film unpolarised. Then r²SCAN relaxed it for up to about eight steps at one k-point, with the channel's inner planes held, and lined up the two sides by the potentials at their atoms. The insulator's edges are medians over 6 cells of the glass alone, which PET-MAD quenched and r²SCAN relaxed. They are from PBE0 with 1/ε∞ of exact exchange, in one snapshot of PET-MAD's zero-point and 300 K vibrations. The channel's edges are HSE06's at r²SCAN's lattice, with the valence edge raised as spin–orbit coupling raises r²SCAN's. The code is our DFT code, but for the channel's lattice and spin–orbit shift and the glass's ε∞, which are VASP's.", "check_against_measurements": {"summary": "This method failed its check, against internal photoemission from one group on 12 channels and photoemission from seven groups on silicon. Between channels, a change in the insulator's conduction edge over the channel's valence edge was 0.68 eV off (root mean square), where 0.5 was allowed and predicting no change gives 0.70. A change of insulator was 0.69 eV off for electrons, against 0.64, and 0.87 for holes, against 0.92. Without silica, both were about twice as far off as predicting no change. Against internal photoemission, the conduction edges of insulators other than silica lay 0.5 eV too low on silicon, on average, and 0.5 eV too high on germanium. Barriers for holes were 0.7 eV too high on average, and Al₂O₃'s and HfO₂'s on silicon 0.9 to 2.3 eV too high. Nine of the alloy channels weren't compared, SiGe among them. The channel's gap, which the barrier for electrons subtracts, is unchecked, as are the density, the permittivity and the bonds.", "properties": {}}, "caveats": ["The potential feels no long-range field, and it sets where the ions near the interface end up, and so the interface's dipole. Melting eight pairs again in r²SCAN moved their mean barriers by up to 0.7 eV, and the standard errors leave that out.", "A stack has a gap if r²SCAN gives it over 0.3 eV at its one k-point. The others are averaged in, and the mean is unsound if they are the majority.", "By our own rule, a cell is partly crystallised if its cations' strongest Bragg peak is over half a perfect crystal's. Glassy ones have 0.15 to 0.4 of it, and some lie between.", "The hybrid's gaps of these glasses can miss those of real films by about 2 eV either way. Silica's is 9.9 eV against a measured 8.9 (Afanas'ev and Stesmans, 2000)."], "this_stack": {"electron_barrier_ev": 1.195, "hole_barrier_ev": 2.687, "r2scan_gap_at_one_k_point_ev": 1.786}, "mean_of_all_stacks": {"electron_barrier_ev": 1.538, "hole_barrier_ev": 2.348, "percent_with_a_gap": 100.0}, "partly_crystallised": false, "strongest_bragg_peak_of_the_cations": 0.228, "mean_atom_of_the_channel_faces": {"bonds_to_insulator_anions": 1.875, "bonds_to_insulator_cations": 0.062, "bonds_along_the_face": 0.0, "share_with_under_four_bonds": 0.125}, "largest_force_left_ev_angstrom": 0.085, "quench_ps": 13.8, "structure_from_learned_potential": {"lattice_angstrom": [[11.347, 0.0, 0.0], [0.0, 11.347, 0.0], [0.0, 0.0, 31.597]], "sites_fractional": [["Al", 0.0284, 0.0179, 0.4496], ["Ga", 0.2233, 0.2392, 0.4392], ["Al", 0.0322, 0.5244, 0.4648], ["Ga", 0.2592, 0.7262, 0.4552], ["Al", 0.4536, 0.9434, 0.4524], ["Ga", 0.7701, 0.253, 0.4474], ["Al", 0.5285, 0.5275, 0.4586], ["Ga", 0.7398, 0.7252, 0.4447], ["As", 0.1048, 0.3828, 0.4046], ["As", 0.374, 0.1131, 0.4067], ["As", 0.1294, 0.862, 0.4083], ["As", 0.3878, 0.6181, 0.4056], ["As", 0.622, 0.3717, 0.4103], ["As", 0.8788, 0.1156, 0.4036], ["As", 0.6154, 0.8638, 0.4046], ["As", 0.8926, 0.6186, 0.4077], ["Al", 0.9958, 0.2488, 0.3585], ["Ga", 0.2464, 0.9936, 0.3605], ["Al", 0.0017, 0.7502, 0.3604], ["Ga", 0.2493, 0.4981, 0.3614], ["Al", 0.4988, 0.2461, 0.3617], ["Ga", 0.7444, 0.994, 0.3602], ["Al", 0.4976, 0.7438, 0.3579], ["Ga", 0.7524, 0.4975, 0.3625], ["As", 0.1246, 0.125, 0.3142], ["As", 0.3754, 0.375, 0.3142], ["As", 0.1246, 0.625, 0.3142], ["As", 0.3754, 0.875, 0.3142], ["As", 0.6246, 0.125, 0.3142], ["As", 0.8754, 0.375, 0.3142], ["As", 0.6246, 0.625, 0.3142], ["As", 0.8754, 0.875, 0.3142], ["Al", 0.0, 0.0, 0.2693], ["Ga", 0.25, 0.25, 0.2693], ["Al", 0.0, 0.5, 0.2693], ["Ga", 0.25, 0.75, 0.2693], ["Al", 0.5, 0.0, 0.2693], ["Ga", 0.75, 0.25, 0.2693], ["Al", 0.5, 0.5, 0.2693], ["Ga", 0.75, 0.75, 0.2693], ["As", 0.1246, 0.375, 0.2245], ["As", 0.3754, 0.125, 0.2245], ["As", 0.1246, 0.875, 0.2245], ["As", 0.3754, 0.625, 0.2245], ["As", 0.6246, 0.375, 0.2245], ["As", 0.8754, 0.125, 0.2245], ["As", 0.6246, 0.875, 0.2245], ["As", 0.8754, 0.625, 0.2245], ["Al", 0.0, 0.25, 0.1796], ["Ga", 0.25, 0.0, 0.1796], ["Al", 0.0, 0.75, 0.1796], ["Ga", 0.25, 0.5, 0.1796], ["Al", 0.5, 0.25, 0.1796], ["Ga", 0.75, 0.0, 0.1796], ["Al", 0.5, 0.75, 0.1796], ["Ga", 0.75, 0.5, 0.1796], ["As", 0.1246, 0.125, 0.1347], ["As", 0.3754, 0.375, 0.1347], ["As", 0.1246, 0.625, 0.1347], ["As", 0.3754, 0.875, 0.1347], ["As", 0.6246, 0.125, 0.1347], ["As", 0.8754, 0.375, 0.1347], ["As", 0.6246, 0.625, 0.1347], ["As", 0.8754, 0.875, 0.1347], ["Al", 0.0054, 0.9988, 0.0858], ["Ga", 0.2483, 0.2445, 0.0876], ["Al", 0.0059, 0.4923, 0.0899], ["Ga", 0.2457, 0.7549, 0.091], ["Al", 0.5022, 0.9981, 0.0885], ["Ga", 0.7443, 0.2608, 0.0873], ["Al", 0.5065, 0.4998, 0.0886], ["Ga", 0.754, 0.7497, 0.0888], ["As", 0.1136, 0.3594, 0.0414], ["As", 0.3835, 0.1265, 0.0419], ["As", 0.1408, 0.8733, 0.0379], ["As", 0.3758, 0.6342, 0.0503], ["As", 0.6337, 0.3931, 0.0385], ["As", 0.8809, 0.1407, 0.0427], ["As", 0.6215, 0.8664, 0.0417], ["As", 0.9022, 0.6338, 0.047], ["Al", 0.9617, 0.2762, 0.9845], ["Ga", 0.2952, 0.9793, 0.9928], ["Al", 0.054, 0.7102, 0.9948], ["Ga", 0.2653, 0.4857, 0.0135], ["Al", 0.4688, 0.2919, 0.9997], ["Ga", 0.7428, 0.0174, 0.0072], ["Al", 0.4746, 0.7484, 0.9947], ["Ga", 0.7974, 0.5192, 0.9957], ["O", 0.7045, 0.0247, 0.5521], ["N", 0.6185, 0.6334, 0.5631], ["Sc", 0.727, 0.1991, 0.5583], ["O", 0.5223, 0.9996, 0.895], ["N", 0.6238, 0.7869, 0.9212], ["Sc", 0.8073, 0.1216, 0.9053], ["Si", 0.4827, 0.5777, 0.5516], ["Sc", 0.3659, 0.6463, 0.8604], ["O", 0.6986, 0.43, 0.8289], ["O", 0.8546, 0.4715, 0.8817], ["Si", 0.7162, 0.4278, 0.881], ["Sc", 0.8529, 0.5035, 0.8062], ["Sc", 0.4097, 0.2803, 0.5266], ["Sc", 0.0967, 0.1099, 0.5312], ["Sc", 0.7727, 0.6128, 0.5353], ["O", 0.5629, 0.4762, 0.6678], ["O", 0.6317, 0.6828, 0.7312], ["Si", 0.7042, 0.786, 0.7557], ["N", 0.7572, 0.024, 0.8441], ["N", 0.1683, 0.9129, 0.6625], ["Sc", 0.5755, 0.9736, 0.8354], ["O", 0.5501, 0.1755, 0.5356], ["Si", 0.2756, 0.2951, 0.7984], ["O", 0.1349, 0.1708, 0.6948], ["Si", 0.8746, 0.9337, 0.8556], ["O", 0.298, 0.5055, 0.9048], ["Si", 0.2702, 0.477, 0.5044], ["Sc", 0.9206, 0.641, 0.9007], ["N", 0.3966, 0.7095, 0.645], ["O", 0.3013, 0.165, 0.8169], ["Sc", 0.8721, 0.3076, 0.7132], ["O", 0.8881, 0.4026, 0.974], ["O", 0.8141, 0.4169, 0.6639], ["N", 0.5637, 0.0398, 0.6775], ["Si", 0.1495, 0.3072, 0.7152], ["O", 0.1839, 0.2653, 0.6116], ["Si", 0.6861, 0.1185, 0.6665], ["Si", 0.1142, 0.3545, 0.5774], ["Sc", 0.1119, 0.109, 0.8994], ["O", 0.5979, 0.8297, 0.7882], ["O", 0.9742, 0.3834, 0.8187], ["Si", 0.635, 0.6402, 0.9344], ["N", 0.8038, 0.2679, 0.5026], ["Si", 0.945, 0.7534, 0.794], ["O", 0.3986, 0.591, 0.7215], ["O", 0.4052, 0.9615, 0.8046], ["Si", 0.4409, 0.1195, 0.672], ["Si", 0.5482, 0.2731, 0.9102], ["Sc", 0.0625, 0.5902, 0.5599], ["O", 0.2107, 0.7068, 0.8983], ["Si", 0.0227, 0.2582, 0.799], ["O", 0.2909, 0.3411, 0.4814], ["Sc", 0.565, 0.626, 0.6282], ["N", 0.7772, 0.6322, 0.9507], ["Sc", 0.5473, 0.3479, 0.6248], ["N", 0.4477, 0.3264, 0.8779], ["O", 0.1188, 0.037, 0.595], ["O", 0.4884, 0.5764, 0.822], ["O", 0.7403, 0.1819, 0.7098], ["N", 0.3537, 0.8468, 0.486], ["O", 0.3066, 0.7015, 0.8062], ["O", 0.5906, 0.0792, 0.7819], ["Sc", 0.0255, 0.099, 0.6488], ["O", 0.2506, 0.3921, 0.6949], ["O", 0.1999, 0.6794, 0.6997], ["N", 0.9813, 0.9749, 0.5029], ["O", 0.382, 0.0932, 0.7191], ["O", 0.6654, 0.2074, 0.6258], ["O", 0.129, 0.1283, 0.4674], ["O", 0.9585, 0.0149, 0.8871], ["Si", 0.3049, 0.364, 0.8861], ["Sc", 0.4342, 0.4131, 0.7136], ["O", 0.0377, 0.7639, 0.7531], ["Si", 0.8997, 0.3545, 0.5309], ["Si", 0.1842, 0.5844, 0.9228], ["N", 0.1843, 0.5849, 0.4805], ["O", 0.8137, 0.7083, 0.776], ["Sc", 0.6989, 0.5193, 0.7081], ["O", 0.9696, 0.9738, 0.7025], ["Sc", 0.7576, 0.0847, 0.7742], ["O", 0.5182, 0.2178, 0.9546], ["O", 0.0598, 0.2041, 0.8454], ["O", 0.5787, 0.4446, 0.7498], ["N", 0.3323, 0.0795, 0.6323], ["O", 0.732, 0.6421, 0.6555], ["O", 0.7972, 0.0271, 0.6532], ["Si", 0.3836, 0.8377, 0.5384], ["N", 0.1503, 0.2884, 0.769], ["O", 0.6553, 0.6089, 0.4744], ["O", 0.22, 0.9882, 0.8596], ["N", 0.3752, 0.8207, 0.7289], ["O", 0.9758, 0.2216, 0.9301], ["O", 0.4579, 0.2635, 0.6717], ["N", 0.402, 0.8671, 0.9607], ["Sc", 0.0565, 0.7849, 0.6866], ["N", 0.1869, 0.9796, 0.7722], ["N", 0.3815, 0.695, 0.5572], ["N", 0.4332, 0.4942, 0.5081], ["O", 0.256, 0.3895, 0.8371], ["Sc", 0.0186, 0.3578, 0.8853], ["N", 0.0253, 0.27, 0.5452], ["O", 0.8261, 0.7711, 0.4991], ["O", 0.2805, 0.8633, 0.5846], ["O", 0.9641, 0.6455, 0.8272], ["O", 0.4107, 0.2805, 0.5905], ["Si", 0.9484, 0.8379, 0.5118], ["O", 0.8243, 0.4493, 0.7477], ["Si", 0.3005, 0.1919, 0.5971], ["O", 0.5621, 0.0086, 0.482], ["O", 0.3622, 0.3899, 0.9846], ["N", 0.9414, 0.8942, 0.8098], ["Sc", 0.0098, 0.0073, 0.7668], ["O", 0.4705, 0.4957, 0.5946], ["O", 0.9769, 0.6291, 0.6667], ["Sc", 0.2228, 0.7921, 0.7659], ["Sc", 0.1181, 0.5155, 0.6633], ["Sc", 0.2633, 0.8757, 0.9077], ["Sc", 0.7966, 0.8289, 0.9422], ["O", 0.2008, 0.0108, 0.9437], ["Sc", 0.504, 0.9682, 0.7414], ["Si", 0.8617, 0.6757, 0.6392], ["O", 0.2809, 0.1549, 0.5469], ["Si", 0.2795, 0.0235, 0.8135], ["Si", 0.892, 0.3705, 0.6228], ["N", 0.7519, 0.9106, 0.731], ["N", 0.8131, 0.3632, 0.5773], ["Si", 0.5038, 0.8724, 0.9175], ["Si", 0.3043, 0.714, 0.6037], ["O", 0.0355, 0.3858, 0.7023], ["N", 0.7701, 0.0068, 0.9509], ["O", 0.3883, 0.3417, 0.7722], ["N", 0.6915, 0.2884, 0.8992], ["O", 0.1777, 0.6508, 0.6108], ["O", 0.1717, 0.6037, 0.9741], ["Si", 0.8356, 0.9278, 0.6876], ["O", 0.4173, 0.8048, 0.8809], ["N", 0.0276, 0.4418, 0.6108], ["O", 0.0665, 0.5231, 0.9048], ["N", 0.9287, 0.1768, 0.7694], ["O", 0.9846, 0.7462, 0.9478], ["Si", 0.3455, 0.7059, 0.695], ["O", 0.8514, 0.8079, 0.8813], ["O", 0.8799, 0.816, 0.6576], ["O", 0.9296, 0.238, 0.6441], ["O", 0.6249, 0.5295, 0.8993], ["Si", 0.2294, 0.967, 0.6187], ["Sc", 0.2316, 0.0199, 0.7101], ["Si", 0.576, 0.028, 0.5317], ["N", 0.9403, 0.4953, 0.5131], ["Sc", 0.5278, 0.4131, 0.8089], ["O", 0.0395, 0.7515, 0.5328], ["O", 0.8821, 0.6562, 0.5892], ["N", 0.2033, 0.4498, 0.5513], ["Sc", 0.4739, 0.6831, 0.7704], ["O", 0.1971, 0.2892, 0.9068], ["O", 0.5288, 0.6232, 0.9684], ["O", 0.4806, 0.9353, 0.5536]]}, "structure_after_r2scan": {"lattice_angstrom": [[11.347, 0.0, 0.0], [0.0, 11.347, 0.0], [0.0, 0.0, 31.597]], "sites_fractional": [["Al", 0.0226, 0.0232, 0.4496], ["Ga", 0.2184, 0.2422, 0.4391], ["Al", 0.0251, 0.5307, 0.464], ["Ga", 0.2532, 0.7322, 0.4545], ["Al", 0.4567, 0.9438, 0.4525], ["Ga", 0.7654, 0.2554, 0.4467], ["Al", 0.5228, 0.5328, 0.4592], ["Ga", 0.735, 0.7283, 0.4454], ["As", 0.1012, 0.3856, 0.4042], ["As", 0.3742, 0.1167, 0.4088], ["As", 0.1255, 0.8667, 0.4086], ["As", 0.3836, 0.6212, 0.406], ["As", 0.6178, 0.3754, 0.4107], ["As", 0.8749, 0.1184, 0.4034], ["As", 0.6136, 0.864, 0.4039], ["As", 0.888, 0.6232, 0.4078], ["Al", 0.995, 0.249, 0.3583], ["Ga", 0.2474, 0.9956, 0.361], ["Al", 0.001, 0.7514, 0.3601], ["Ga", 0.2486, 0.4982, 0.3612], ["Al", 0.4982, 0.2469, 0.3619], ["Ga", 0.7436, 0.9942, 0.3597], ["Al", 0.4963, 0.7429, 0.3576], ["Ga", 0.7515, 0.4984, 0.3623], ["As", 0.1246, 0.125, 0.3142], ["As", 0.3754, 0.375, 0.3142], ["As", 0.1246, 0.625, 0.3142], ["As", 0.3754, 0.875, 0.3142], ["As", 0.6246, 0.125, 0.3142], ["As", 0.8754, 0.375, 0.3142], ["As", 0.6246, 0.625, 0.3142], ["As", 0.8754, 0.875, 0.3142], ["Al", 0.0, 0.0, 0.2693], ["Ga", 0.25, 0.25, 0.2693], ["Al", 0.0, 0.5, 0.2693], ["Ga", 0.25, 0.75, 0.2693], ["Al", 0.5, 0.0, 0.2693], ["Ga", 0.75, 0.25, 0.2693], ["Al", 0.5, 0.5, 0.2693], ["Ga", 0.75, 0.75, 0.2693], ["As", 0.1246, 0.375, 0.2245], ["As", 0.3754, 0.125, 0.2245], ["As", 0.1246, 0.875, 0.2245], ["As", 0.3754, 0.625, 0.2245], ["As", 0.6246, 0.375, 0.2245], ["As", 0.8754, 0.125, 0.2245], ["As", 0.6246, 0.875, 0.2245], ["As", 0.8754, 0.625, 0.2245], ["Al", 0.0, 0.25, 0.1796], ["Ga", 0.25, 0.0, 0.1796], ["Al", 0.0, 0.75, 0.1796], ["Ga", 0.25, 0.5, 0.1796], ["Al", 0.5, 0.25, 0.1796], ["Ga", 0.75, 0.0, 0.1796], ["Al", 0.5, 0.75, 0.1796], ["Ga", 0.75, 0.5, 0.1796], ["As", 0.1246, 0.125, 0.1347], ["As", 0.3754, 0.375, 0.1347], ["As", 0.1246, 0.625, 0.1347], ["As", 0.3754, 0.875, 0.1347], ["As", 0.6246, 0.125, 0.1347], ["As", 0.8754, 0.375, 0.1347], ["As", 0.6246, 0.625, 0.1347], ["As", 0.8754, 0.875, 0.1347], ["Al", 0.0027, 0.0007, 0.0859], ["Ga", 0.2462, 0.2461, 0.0875], ["Al", 0.0029, 0.4948, 0.0896], ["Ga", 0.2429, 0.7573, 0.0911], ["Al", 0.5002, 0.0, 0.0882], ["Ga", 0.742, 0.263, 0.0875], ["Al", 0.5041, 0.5021, 0.0884], ["Ga", 0.7519, 0.7513, 0.089], ["As", 0.1097, 0.3608, 0.0411], ["As", 0.38, 0.1285, 0.0415], ["As", 0.1353, 0.8757, 0.0379], ["As", 0.3725, 0.6373, 0.05], ["As", 0.6301, 0.3946, 0.038], ["As", 0.8789, 0.144, 0.0427], ["As", 0.6183, 0.8664, 0.0411], ["As", 0.8972, 0.6363, 0.0468], ["Al", 0.9558, 0.282, 0.9849], ["Ga", 0.2871, 0.9832, 0.9929], ["Al", 0.0451, 0.7143, 0.9949], ["Ga", 0.2606, 0.4893, 0.0138], ["Al", 0.4631, 0.2948, 0.9997], ["Ga", 0.7374, 0.0225, 0.0081], ["Al", 0.4685, 0.7526, 0.9939], ["Ga", 0.789, 0.5229, 0.9955], ["O", 0.6963, 0.0339, 0.556], ["N", 0.6074, 0.6339, 0.5639], ["Sc", 0.7168, 0.2094, 0.5576], ["O", 0.5128, 0.0053, 0.8951], ["N", 0.6133, 0.7921, 0.9218], ["Sc", 0.7982, 0.1291, 0.9065], ["Si", 0.4695, 0.5842, 0.552], ["Sc", 0.3531, 0.6543, 0.86], ["O", 0.6871, 0.4371, 0.8282], ["O", 0.844, 0.4778, 0.8813], ["Si", 0.706, 0.4338, 0.8802], ["Sc", 0.8423, 0.5115, 0.8057], ["Sc", 0.4014, 0.2791, 0.5232], ["Sc", 0.0861, 0.1186, 0.5307], ["Sc", 0.7625, 0.6154, 0.5355], ["O", 0.5512, 0.4888, 0.6676], ["O", 0.6187, 0.6955, 0.7306], ["Si", 0.6918, 0.798, 0.7551], ["N", 0.746, 0.0311, 0.8432], ["N", 0.1564, 0.9264, 0.6624], ["Sc", 0.5634, 0.9826, 0.8351], ["O", 0.5433, 0.1775, 0.5317], ["Si", 0.2638, 0.3052, 0.7979], ["O", 0.1215, 0.1835, 0.6942], ["Si", 0.8633, 0.9412, 0.8557], ["O", 0.2866, 0.5123, 0.9052], ["Si", 0.2619, 0.4839, 0.504], ["Sc", 0.9092, 0.6484, 0.9009], ["N", 0.3851, 0.7235, 0.6451], ["O", 0.2899, 0.1759, 0.8172], ["Sc", 0.8591, 0.3196, 0.7123], ["O", 0.8819, 0.4077, 0.974], ["O", 0.8035, 0.4298, 0.663], ["N", 0.5511, 0.0548, 0.6775], ["Si", 0.1366, 0.3195, 0.7149], ["O", 0.1775, 0.2764, 0.6105], ["Si", 0.6739, 0.1323, 0.6659], ["Si", 0.1046, 0.3643, 0.577], ["Sc", 0.1013, 0.1162, 0.8993], ["O", 0.587, 0.8408, 0.7882], ["O", 0.9636, 0.3922, 0.8182], ["Si", 0.6255, 0.6447, 0.9341], ["N", 0.7952, 0.276, 0.5023], ["Si", 0.9328, 0.7626, 0.7934], ["O", 0.3867, 0.6049, 0.7212], ["O", 0.3946, 0.9735, 0.8045], ["Si", 0.4279, 0.133, 0.6709], ["Si", 0.5379, 0.2798, 0.9096], ["Sc", 0.0552, 0.599, 0.5582], ["O", 0.2006, 0.7142, 0.899], ["Si", 0.0115, 0.2668, 0.7986], ["O", 0.2817, 0.3478, 0.4811], ["Sc", 0.5524, 0.6388, 0.6281], ["N", 0.7674, 0.6375, 0.9507], ["Sc", 0.5338, 0.3617, 0.624], ["N", 0.4369, 0.3344, 0.8776], ["O", 0.1079, 0.0476, 0.5945], ["O", 0.4747, 0.5863, 0.8213], ["O", 0.7274, 0.1959, 0.709], ["N", 0.3513, 0.8517, 0.4851], ["O", 0.2946, 0.7144, 0.8064], ["O", 0.5789, 0.0912, 0.7819], ["Sc", 0.0151, 0.1107, 0.648], ["O", 0.238, 0.4052, 0.6951], ["O", 0.1883, 0.6947, 0.6999], ["N", 0.9729, 0.9821, 0.5027], ["O", 0.3691, 0.1074, 0.7182], ["O", 0.6532, 0.2218, 0.6254], ["O", 0.1232, 0.133, 0.4674], ["O", 0.9465, 0.023, 0.8873], ["Si", 0.2938, 0.3716, 0.8858], ["Sc", 0.4206, 0.427, 0.7129], ["O", 0.0243, 0.7744, 0.7523], ["Si", 0.8912, 0.3634, 0.5303], ["Si", 0.1731, 0.5912, 0.9231], ["N", 0.1758, 0.5917, 0.48], ["O", 0.801, 0.7206, 0.7754], ["Sc", 0.6868, 0.5324, 0.7077], ["O", 0.9575, 0.9844, 0.7023], ["Sc", 0.746, 0.0938, 0.7751], ["O", 0.5109, 0.2231, 0.954], ["O", 0.047, 0.2119, 0.8451], ["O", 0.5652, 0.4586, 0.7494], ["N", 0.3214, 0.0912, 0.6313], ["O", 0.7201, 0.6554, 0.6552], ["O", 0.7843, 0.0397, 0.6531], ["Si", 0.3768, 0.8454, 0.5376], ["N", 0.1388, 0.2977, 0.7686], ["O", 0.6504, 0.612, 0.4754], ["O", 0.2098, 0.9972, 0.8594], ["N", 0.363, 0.8341, 0.7292], ["O", 0.9658, 0.2279, 0.9301], ["O", 0.443, 0.277, 0.67], ["N", 0.3934, 0.8718, 0.9609], ["Sc", 0.0438, 0.7974, 0.686], ["N", 0.1754, 0.9913, 0.7723], ["N", 0.3722, 0.7049, 0.5576], ["N", 0.4237, 0.5018, 0.5081], ["O", 0.2451, 0.3993, 0.8369], ["Sc", 0.0069, 0.3651, 0.8851], ["N", 0.0148, 0.2785, 0.5458], ["O", 0.8194, 0.7752, 0.4993], ["O", 0.2693, 0.8733, 0.5848], ["O", 0.9516, 0.6535, 0.8262], ["O", 0.4052, 0.2868, 0.5869], ["Si", 0.94, 0.8446, 0.5119], ["O", 0.8099, 0.4598, 0.7473], ["Si", 0.2923, 0.2022, 0.5954], ["O", 0.5694, 0.998, 0.4833], ["O", 0.3566, 0.3932, 0.9847], ["N", 0.9337, 0.902, 0.8107], ["Sc", 0.9979, 0.0157, 0.7669], ["O", 0.4515, 0.5076, 0.596], ["O", 0.9643, 0.6414, 0.666], ["Sc", 0.2099, 0.8022, 0.7656], ["Sc", 0.1055, 0.5274, 0.6622], ["Sc", 0.2534, 0.8836, 0.9074], ["Sc", 0.7854, 0.835, 0.9431], ["O", 0.1922, 0.0174, 0.9436], ["Sc", 0.4922, 0.9835, 0.7408], ["Si", 0.8495, 0.6883, 0.6383], ["O", 0.2704, 0.1619, 0.5456], ["Si", 0.2685, 0.0343, 0.8134], ["Si", 0.8805, 0.3816, 0.622], ["N", 0.7394, 0.9233, 0.7308], ["N", 0.8025, 0.3757, 0.5761], ["Si", 0.494, 0.8781, 0.9176], ["Si", 0.2933, 0.7258, 0.6036], ["O", 0.0223, 0.3977, 0.7021], ["N", 0.7616, 0.0138, 0.9515], ["O", 0.3764, 0.3519, 0.7716], ["N", 0.6814, 0.2944, 0.8983], ["O", 0.1679, 0.6601, 0.611], ["O", 0.1616, 0.6086, 0.9744], ["Si", 0.8235, 0.9401, 0.6871], ["O", 0.4073, 0.8119, 0.8805], ["N", 0.0174, 0.4514, 0.6103], ["O", 0.0553, 0.5308, 0.9047], ["N", 0.9167, 0.1858, 0.769], ["O", 0.9741, 0.7522, 0.9481], ["Si", 0.3338, 0.7201, 0.6948], ["O", 0.8389, 0.8161, 0.8817], ["O", 0.8675, 0.8287, 0.6568], ["O", 0.9171, 0.249, 0.6433], ["O", 0.6161, 0.536, 0.8984], ["Si", 0.2184, 0.978, 0.6183], ["Sc", 0.2192, 0.0332, 0.7102], ["Si", 0.5722, 0.0309, 0.5322], ["N", 0.9326, 0.5032, 0.5124], ["Sc", 0.5163, 0.4235, 0.8079], ["O", 0.0337, 0.761, 0.5329], ["O", 0.87, 0.6673, 0.5886], ["N", 0.1924, 0.4595, 0.5507], ["Sc", 0.4616, 0.6959, 0.7705], ["O", 0.1856, 0.2967, 0.9062], ["O", 0.519, 0.6261, 0.9678], ["O", 0.471, 0.9444, 0.5542]]}, "definitions": "The barrier for holes is the channel's valence edge less the insulator's, and that for electrons is the insulator's conduction edge less the channel's. By our own rule, the glass's valence edge passes over one filled level for every 20 anions, which in oxides usually puts it 0.2 to 0.7 eV under the highest, and with nitrogen can put it further. Its conduction edge passes over up to as many empty levels that are spread over fewer than ten atoms.", "run_times": ["r²SCAN and HSE06 on the channel's crystal in our DFT code (8 atoms): 41 s on 16 vCPUs (AMD EPYC).", "melt, quench and vibrations of the glass with PET-MAD, 6 runs (116 atoms): 2,148 to 4,333 s each on 4 vCPUs (AMD EPYC).", "r²SCAN relaxation of the glass in our DFT code, 6 runs (116 atoms): 137 to 401 s each on 16 vCPUs (AMD EPYC, Intel Xeon).", "levels of the glass in our DFT code, once with HSE06 and twice with dielectric-dependent PBE0, 6 runs (116 atoms): 233 to 393 s each on 16 vCPUs (AMD EPYC, Intel Xeon).", "melt and quench of the insulator on the channel with PET-MAD, 10 runs (245 atoms): 622 to 1,292 s each on 16 vCPUs (AMD EPYC, Intel Xeon).", "r²SCAN relaxation of the stack in our DFT code, 10 runs (245 atoms): 180 to 632 s each on 16 vCPUs (AMD EPYC, Intel Xeon)."]}